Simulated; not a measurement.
{"formula": "PdIn", "space_group": "Pm-3m", "property": "the elastic constants, and the bulk, shear and Young's moduli, in a hybrid", "method": {"name": "small strains in a hybrid, starting from the crystal as relaxed in B3LYP", "program": "dft", "run_in": "B3LYP", "as_run": ["The DFT code strained the relaxed crystal in B3LYP. Its stresses are corrected for a coarse k-mesh by runs of r²SCAN. r²SCAN has next to no gap there, so a second coarse mesh checks that correction. With unscreened exchange a metal's shear constants may be further off."], "in_general": "The crystal is strained slightly along each independent direction, in the hybrid that relaxed it and its own magnetic order. Each cell's atoms are relaxed on a coarse k-mesh, and r²SCAN's change of stress on a fine one corrects for that, except in a magnetic or correlated insulator, or where a strain nearly closes r²SCAN's gap. The moduli are Hill's means at 0 K. The DFT code relaxes the crystal and each strained cell's atoms, and gives the stresses. Our own scripts combine them and fit the constants.", "caveats": ["Those differ slightly, which adds to the error of any difference between the runs, and can by itself fail a check."]}, "caution": "Some of these results are doubtful; see the notes after them.", "structure": {"cell": {"a": 3.331}, "sites": [["Pd", "1a", 0, 0, 0], ["In", "1b", 0.5, 0.5, 0.5]], "relaxed_in": "B3LYP", "starting_structure": "a calculated one from the Materials Project"}, "values": {"bulk_modulus_in_GPa": 97, "shear_modulus_in_GPa": 21, "Young's_modulus_in_GPa": 59}, "notes_on_the_results": {"notes": ["The DFT code strained the relaxed crystal in B3LYP. Its stresses are corrected for a coarse k-mesh by runs of r²SCAN. r²SCAN has next to no gap there, so a second coarse mesh checks that correction. With unscreened exchange a metal's shear constants may be further off.", "Elastic constants in GPa (atoms relaxed under strains of about 2%): C₁₁ = 110, C₁₂ = 90.1, C₄₄ = 34.8.", "A polycrystal, by Hill's mean: bulk modulus 96.9 GPa, shear modulus 21.3 GPa, Young's modulus 59.4 GPa, Poisson's ratio 0.40. The crystal is so anisotropic that the mean is only a rough guide, since Reuss's and Voigt's bounds put the shear modulus between 17.6 and 24.9 GPa.", "With 2,048 k-points on the coarse mesh in place of 1,372, the bulk and shear moduli are 98.0 and 23.2 GPa, and single strains' stiffnesses move by up to 22%.", "Held at B3LYP's lattice and not its own, and with its atoms relaxed, r²SCAN gives a bulk modulus of 93.3 GPa and a shear modulus of 25.5 GPa."], "on_the_method": {"caveats": ["With 2,048 k-points on the coarse mesh in place of 1,372, the bulk and shear moduli are 98.0 and 23.2 GPa, and single strains' stiffnesses move by up to 22%."]}}, "run_times": {"this_calculation": ["r²SCAN relaxation in a fixed cell for the elastic constants (2 atoms, 25×25×25 k-mesh, 1 step): 9 s on 4 vCPUs (AMD EPYC).", "r²SCAN relaxation in a fixed cell for the elastic constants, 2 runs (2 atoms, 25×25×25 k-mesh, 1 step): 12 to 20 s each on 16 vCPUs.", "B3LYP relaxation in a fixed cell for the elastic constants, 2 runs (2 atoms, 1,372 k-points, 1 step): 48 to 51 s each on 16 vCPUs (AMD EPYC).", "r²SCAN single point for the elastic constants, 4 runs (2 atoms): from 6 s (1,372 k-points) to 7 s (2,048 k-points) on 4 vCPUs (AMD EPYC), summing to 26 s.", "r²SCAN single point for the elastic constants, 2 runs (2 atoms, 25×25×25 k-mesh): 23 to 25 s each on 4 vCPUs (AMD EPYC).", "B3LYP single point for the elastic constants, 2 runs (2 atoms, 2,048 k-points): 2.3 to 3.9 min each on 16 vCPUs.", "Together these used 2.3 vCPU-hours."]}}